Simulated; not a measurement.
{"formula": "RbNa2BO3", "space_group": "Pmmn", "property": "band gap under pressure", "method": {"name": "r²SCAN, from cells of slightly less and more volume with the shape and atoms relaxed, at 0 K", "program": "dft", "known_error": "In our tests of r²SCAN on nine mostly stiff crystals without moments, the gap's dE/d ln V was on average 1.0 eV from the measured one and its dE/dP 7 meV per GPa, though a soft crystal's error per GPa can be many times that."}, "notes": ["The remaining notes are on the crystal's structure and ground state.", "The gap in r²SCAN is typically 20 to 30% too narrow, by our tests."], "values": {"gap_slope_with_pressure_meV_per_GPa": 114, "gap_slope_with_log_volume_eV": -6.17, "least_direct_gap_slope_with_log_volume_eV": -6.44, "hydrostatic_bulk_modulus_GPa": 54.1}, "structure": {"origin_choice": 2, "cell": {"a": 5.668, "b": 6.084, "c": 5.526}, "sites": [["Rb", "2a", 0.25, 0.25, 0.1104], ["Na", "4e", 0.25, 0.5187, 0.6343], ["B", "2b", 0.25, 0.75, 0.2133], ["O", "2b", 0.25, 0.75, 0.9639], ["O", "4f", 0.5398, 0.25, 0.655]], "relaxed_in": "r²SCAN", "starting_structure": "a measured one from the Crystallography Open Database"}, "ground_state": {"method": "r²SCAN", "program": "dft", "energy_above_hull_meV_per_atom": 0, "band_gap_eV": 3.84, "magnetic_order": "none"}, "notes_on_the_results": {"notes": ["With 2% less and more volume (steps of 0.02 in ln V), and the shape and atoms relaxed, the pressure changes by +1.14 and −1.03 GPa, which is a bulk modulus of 54.1 GPa. Each 1% of volume changes a by 0.27%, b by 0.39% and c by 0.35%.", "The r²SCAN gap changes by +125 meV when squeezed and by −122 meV when stretched, so dE/d ln V is −6.17 eV and dE/dP is 114.0 meV per GPa.", "The least direct gap changes by +130 meV when squeezed and by −127 meV when stretched, so its dE/d ln V is −6.44 eV and its dE/dP is 119.0 meV per GPa."]}, "run_times": {"this_property": ["r²SCAN relaxation in a fixed cell, 6 runs (14 atoms, 200 k-points): from 7 s (1 step) to 17 s (5 steps) on 16 vCPUs (AMD EPYC), summing to 65 s.", "r²SCAN single point with band energies, 3 runs (14 atoms, 54 k-points, bands at 43 k-points): 13 to 14 s each on 4 vCPUs (AMD EPYC), summing to 41 s.", "Together these used 20 vCPU-minutes."]}}